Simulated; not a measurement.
{"formula": "LiCoGaF6", "space_group": "P4_2nm", "property": "relaxed structure and formation energy", "method": {"name": "r²SCAN+U (U = 2.3 eV on Co)", "program": "dft", "known_error": "On oxides and halides with a U in our tests, it missed measured formation enthalpies by 0.03 eV per atom and volumes by 1% on average. Its competing phases and elements may have used any of our builds. Put on one zero, their energies agreed within 0.13 meV per atom in nine of ten, but about one magnetic run in fifty ended in another state."}, "notes": ["A learned potential took the relaxation's first steps, and DFT finished it. No distortion of lower symmetry was looked for, except any that an order of spins or orbitals brings, so the crystal may be unstable against one.", "The hull is built from a list of measured and predicted phases of these elements, in the same method. Most of those were relaxed by a learned potential and then loosely by DFT, which in a few left the potential's cell as it was.", "The energies of the metals with a U, and of O₂, F₂ and Cl₂, each have a shift that is fitted to measured formation enthalpies.", "In our tests on fluorides of Cr and Co, the method favoured the metal's higher valence by about 0.2 eV per metal atom, which bears on the energy above the hull.", "A label such as F1 counts that element's sites, in the structure's order.", "The formation energy is relative to bcc Li, Co's fitted energy, α-Ga and F₂'s fitted energy.", "Our list of phases has no other structure of this formula, so none was compared.", "Its gap is called direct or indirect in the zone of the magnetic cell, which is twice as large as the crystal's primitive cell and folds its bands.", "In our tests on five chlorides and bromides, the gap in r²SCAN with a U was up to 1.5 eV too narrow. We have tested no fluoride, whose gap may be several eV too narrow.", "r²SCAN+U can choose the wrong magnetic order, or give one to a crystal that really has none."], "caution": "Some of these results are doubtful; see the notes after them.", "structure": {"cell": {"a": 4.622, "c": 9.08}, "sites": [["Li", "2a", 0, 0, 0], ["Co", "2a", 0, 0, 0.3296], ["Ga", "2a", 0, 0, 0.6647], ["F", "4c", 0.1932, 0.1932, 0.5087], ["F", "4c", 0.1912, 0.1912, 0.8224], ["F", "4c", 0.2096, 0.2096, 0.1626]], "relaxed_in": "r²SCAN+U (U = 2.3 eV on Co)", "before_relaxation": {"source": "a calculated one from the Alexandria database", "space_group": "P4_2nm", "cell": {"a": 4.698, "c": 9.222}, "sites": [["Li", "2a", 0, 0, 0], ["Co", "2a", 0, 0, 0.3297], ["Ga", "2a", 0, 0, 0.6649], ["F", "4c", 0.1915, 0.1915, 0.5077], ["F", "4c", 0.1923, 0.1923, 0.8222], ["F", "4c", 0.2091, 0.2091, 0.1642]]}}, "values": {"formation_energy_eV_per_atom": -2.818, "energy_above_hull_meV_per_atom": 0, "band_gap_eV": 4.12, "gap_is_direct": true, "least_direct_gap_eV": 4.12, "density_g_per_cm3": 4.27, "volume_Å3_per_atom": 10.77, "magnetic_order": "antiferromagnetic", "kind_of_order_is_decided_in_this_method": false, "net_moment_μB_per_formula_unit": 0.0, "dimensions_of_bonding": 3, "is_polar": true, "nearest_neighbours_Å": {"Ga–F": 1.9, "Li–F": 2.01, "Co–F": 2.02}, "neighbours": {"Li": "6 F (4 at 2.01 and 2 at 2.04 Å) [LiF₆ octahedron, angles 76 to 99°]", "Co": "6 F (2 at 2.02, 2 at 2.04 and 2 at 2.06 Å) [CoF₆ octahedron, angles 76 to 100°]", "Ga": "6 F at 1.90 Å [GaF₆ octahedron, angles 82 to 97°]", "F1": "1 Ga at 1.90 Å, 1 Li at 2.01 Å and 1 Co at 2.06 Å", "F2": "1 Ga at 1.90 Å, 1 Co at 2.02 Å and 1 Li at 2.04 Å", "F3": "1 Ga at 1.90 Å, 1 Li at 2.01 Å and 1 Co at 2.04 Å"}, "shortest_distances_of_other_pairs_Å": {"Li–Co": 2.99, "Co–Ga": 3.04, "Li–Ga": 3.04}, "lowest_mixture_of_other_formulas": [{"formula": "LiGaF4", "space_group": "P2_1/c", "share_of_atoms": 0.667, "formation_energy_eV_per_atom": -3.027, "structure_is_by_analogy": true}, {"formula": "CoF2", "space_group": "P4_2/mnm", "share_of_atoms": 0.333, "formation_energy_eV_per_atom": -2.363, "structure_is_from": "the Materials Project"}], "energy_above_that_mixture_meV_per_atom": -12}, "notes_on_the_results": {"notes": ["The lowest orders that were compared lie within 1 meV per magnetic atom of each other, so in this method the crystal would order only below about 10 K, if at all, unless other pairs of spins couple more strongly.", "Through its 6 F, Li shares edges with 1 Co and 1 Ga, and corners with 4 Co and 4 Ga. Through its 6 F, Co shares edges with 1 Li and 1 Ga, and corners with 4 Li and 4 Ga. Through its 6 F, Ga shares edges with 1 Li and 1 Co, and corners with 4 Li and 4 Co.", "The relaxed crystal is itself among the listed phases, one from Alexandria.", "The magnetic order is undecided, since the lowest states are too close to rank with confidence.", "Occupations of the d shells' natural orbitals, out of 1 for each spin, with U = 2.3 eV on Co: Co, majority 1.00 × 5 and minority 1.00 × 2, 0.08 × 2, 0.03.", "The electrons with a U may settle in several states, and this is the lowest that a search found in this cell."]}, "run_times": {"relaxation_and_ground_state": ["The learned potential PET-OMat, first guess at the structure, which DFT may not use (18 atoms): 8 s on 4 vCPUs (AMD EPYC).", "r²SCAN+U single point, 12 runs: from 7 s (18 atoms, 75 k-points, light settings) to 32 s (18 atoms, 192 k-points, spin-polarised) on 4 vCPUs, summing to 3.3 min.", "r²SCAN+U single point, 5 runs (spin-polarised): from 10 s (36 atoms, 32 k-points, light settings) to 79 s (36 atoms, 96 k-points) on 16 vCPUs, summing to 2.4 min.", "r²SCAN+U search for the lowest filling of the orbitals, 2 runs (spin-polarised, light settings): 17 s (36 atoms, 8 k-points) and 44 s (18 atoms, 18 k-points) on 4 vCPUs (AMD EPYC).", "r²SCAN+U relaxation (18 atoms, 75 k-points, spin-polarised, 6 steps): 19 s on 16 vCPUs (Intel Xeon).", "r²SCAN+U single point with band energies, 2 runs (36 atoms, 96 k-points, spin-polarised): 2.1 min (bands at 22 k-points) and 2.1 min (bands at 71 k-points) on 16 vCPUs (Intel Xeon).", "Together these used 2.1 vCPU-hours."]}}